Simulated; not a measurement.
{"formula": "SrRh2O4", "space_group": "I4_1", "property": "magnetic ground state among collinear orders", "method": {"name": "r²SCAN", "program": "dft", "known_error": "On oxides and halides that come out as metals without a U in our tests, it told rightly whether a magnet has a net moment or is an antiferromagnet in 25 of 44, and gave moments to 32 of 38 that have no magnetic order. Its competing phases and elements may have used any of our builds. Put on one zero, their energies agreed within 0.13 meV per atom in nine of ten, but about one magnetic run in fifty ended in another state."}, "notes": ["The moments are spins alone, and a site's is that within a sphere whose radius is about 0.4 of its atom's shortest bond. That holds only a third to three quarters of a 4d or 5d ion's spin.", "A label such as O1 counts that element's sites, in the structure's order.", "Without a U, r²SCAN can turn an insulating oxide or halide with moments into a metal.", "r²SCAN can give a metal moments that are too large, or that the real one lacks, and can choose the wrong order."], "caution": "Some of these results are doubtful; see the notes after them.", "structure": {"cell": {"a": 5.975, "c": 10.263}, "sites": [["Sr", "4a", 0, 0, 0], ["Rh", "8b", 0.0099, 0.7129, 0.6292], ["O", "8b", 0.1399, 0.2494, 0.8035], ["O", "8b", 0.1483, 0.7015, 0.4564]], "relaxed_in": "r²SCAN", "starting_structure": "a calculated one from the Alexandria database"}, "values": {"magnetic_order": "ferromagnetic", "kind_of_order_is_decided_in_this_method": false, "net_moment_μB_per_formula_unit": 2.0, "magnetisation_T": 0.25, "site_moments_μB": {"Rh": 0.5, "O1": 0.15, "O2": 0.18}, "spin_polarisation_at_fermi_level_percent": -83, "whole_band_gap_of_the_insulating_spin_eV": 0.25, "list_of_orders_from_another_structure_or_filling": [{"order": "spins opposed in none of the Rh–Rh pairs at 2.96 Å, all at 3.33 Å and none at 5.96 Å", "energy_meV_per_magnetic_atom": -7.9}, {"order": "spins opposed in half of the Rh–Rh pairs at 2.96 Å, 3/4 at 3.33 Å and half at 5.96 Å", "energy_meV_per_magnetic_atom": -7.0}, {"order": "spins opposed in half of the Rh–Rh pairs at 2.96 Å, half at 3.33 Å and half at 5.96 Å", "energy_meV_per_magnetic_atom": -2.8}, {"order": "spins opposed in all of the Rh–Rh pairs at 2.96 Å, half at 3.33 Å and all at 5.96 Å (0.3 μB on Rh)", "energy_meV_per_magnetic_atom": -2.4}, {"order": "parallel spins", "energy_meV_per_magnetic_atom": 0}]}, "ground_state": {"method": "r²SCAN", "program": "dft", "energy_above_hull_meV_per_atom": 145}, "notes_on_the_results": {"notes": ["By their coarse meshes of k-points, the list's energies can be several meV off.", "The runs in the list of orders had another structure, spin state or filling of the orbitals than the ground state, so their energies don't measure the coupling of its spins.", "The polarisation is averaged over about 0.1 eV, and is negative since it favours the minority spin.", "The crystal's relaxation began in space group I4_1/a with 14 atoms in the primitive cell, and didn't keep that symmetry.", "The crystal lies 145 meV per atom above another structure of this formula, one built by analogy with a form of CaRh₂O₄, in space group Pnma.", "The magnetic order is undecided, since an order that lay near or below parallel spins in rougher runs has no final run on this structure. The values are for the lowest that has one.", "This is the lowest state found from nine collinear starts. The list's distances and energies, per Rh, are from rougher runs with fewer k-points, on the structure to which parallel spins first relaxed. With the two compared states relaxed and with the full k-points, the best other state lies 19.3 meV per Rh higher. The list leaves out further states.", "Parallel spins end 49 meV per Rh lower from a later start than from their first one, which may come from another structure, other moments or another filling of the orbitals.", "Another order, which lay 7.0 meV per Rh below parallel spins in the rougher runs, has no final run on this state's structure. So their lead may be smaller.", "It is a half-metal, with its gap in the majority spin. The polarisation's average reaches an edge of that gap, so the polarisation isn't a half-metal's 100% in the other spin, and the crystal may only be near one.", "The ground state leaves out spin–orbit coupling, which is strong on Rh, and can change or remove the moments, and with them the order and any gap."]}}